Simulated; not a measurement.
{"formula": "WRh5Ir4", "space_group": "P1", "property": "Bader charges", "method": {"name": "r²SCAN, with Bader's analysis of the density", "program": "our DFT code", "known_error": "In our tests on over 100 crystals, our DFT code's and VASP's mean charges of an element differed by 0.01 e in the median, and by about 0.3 e at most, in perchlorates, where our DFT code's match a calculation with all the electrons."}, "notes": ["Sites are numbered by element in the order of the structure's list, and are given only where an element's atoms differ by 0.05 e or more.", "A Bader charge is not an oxidation state: in a salt it's usually smaller, and in an alloy it also counts how the atoms share the space.", "Our own script averages the atoms' charges, and gives any maximum of the density on a bond between two like atoms of a non-metal or metalloid to those atoms.", "Electrons between the atoms, as in an electride, count as an atom's unless the density has a maximum there.", "The values leave out spin–orbit coupling."], "structure": {"cell": {"a": 4.696, "b": 5.424, "c": 6.056, "alpha": 77.09, "beta": 75.09, "gamma": 73.12}, "sites": [["W", "1a", 0, 0, 0], ["Rh", "1a", 0.0032, 0.5007, 0.0018], ["Rh", "1a", 0.199, 0.801, 0.5992], ["Rh", "1a", 0.3984, 0.6037, 0.1947], ["Rh", "1a", 0.5999, 0.9011, 0.8021], ["Rh", "1a", 0.8005, 0.7, 0.3985], ["Ir", "1a", 0.1989, 0.2983, 0.6035], ["Ir", "1a", 0.4011, 0.1022, 0.202], ["Ir", "1a", 0.6036, 0.395, 0.8078], ["Ir", "1a", 0.802, 0.1994, 0.4052]], "relaxed_in": "r²SCAN", "starting_structure": "a calculated one from the Alexandria database"}, "values": {"mean_charges_e": {"W": 1.22, "Rh": -0.06, "Ir": -0.23}, "charges_of_unlike_sites_e": {"Rh1": -0.1, "Rh2": -0.03, "Rh3": -0.03, "Rh4": -0.09, "Rh5": -0.03, "Ir1": -0.21, "Ir2": -0.3, "Ir3": -0.21, "Ir4": -0.21}, "mean_basin_volumes_Å3": {"W": 12.4, "Rh": 13.6, "Ir": 15.1}}, "ground_state": {"method": "r²SCAN", "program": "our DFT code", "energy_above_hull_meV_per_atom": 41, "magnetic_order": "none"}, "run_times": {"this_property": ["Our DFT code, r²SCAN single point with Bader charges (10 atoms, 616 k-points): 78 s on 16 vCPUs (Intel Xeon)."]}}